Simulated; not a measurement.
{"formula": "Ru2HfSi", "space_group": "Cmcm", "property": "Bader charges", "method": {"name": "r²SCAN, with Bader's analysis of the density", "program": "our DFT code", "known_error": "In our tests on over 100 crystals, our DFT code's and VASP's mean charges of an element differed by 0.01 e in the median, and by about 0.3 e at most, in perchlorates, where our DFT code's match a calculation with all the electrons."}, "notes": ["A Bader charge is not an oxidation state: in a salt it's usually smaller, and in an alloy it also counts how the atoms share the space.", "Our own script averages the atoms' charges, and gives any maximum of the density on a bond between two like atoms of a non-metal or metalloid to those atoms.", "Electrons between the atoms, as in an electride, count as an atom's unless the density has a maximum there.", "The values leave out spin–orbit coupling."], "values": {"mean_charges_e": {"Ru": -0.97, "Hf": 1.69, "Si": 0.25}, "mean_basin_volumes_Å3": {"Ru": 17.8, "Hf": 12.5, "Si": 11.6}}, "structure": {"cell": {"a": 3.13, "b": 10.379, "c": 7.336}, "sites": [["Ru", "8f", 0, 0.138, 0.0395], ["Hf", "4c", 0, 0.4614, 0.25], ["Si", "4c", 0, 0.7376, 0.25]], "relaxed_in": "r²SCAN", "starting_structure": "a calculated one from the Alexandria database"}, "ground_state": {"method": "r²SCAN", "program": "our DFT code", "energy_above_hull_meV_per_atom": 83, "magnetic_order": "none"}, "notes_on_the_results": {"notes": ["The remaining notes are on the crystal's structure and ground state.", "The crystal lies 83 meV per atom above another structure of this formula, one from the Materials Project in space group Fm-3m."]}, "run_times": {"this_property": ["Our DFT code, r²SCAN single point with Bader charges (8 atoms, 800 k-points): 62 s on 4 vCPUs (Intel Xeon)."]}}